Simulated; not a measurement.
{"series": "Ions by the loss of O from W(O)X2, in the gas", "what_changes": "the ligand X", "about": "These values are gathered from the members' own records, and the series may have further members that aren't given here. A pair of members is compared in the methods that have both. The methods disagree on it if two put it in opposite orders, each by more than any stated margin, and it's otherwise too close to tell if one is within that margin. Signs are counted likewise. A percentage is null where the mean size is within the margin. Agreement between methods doesn't show that they're right.", "quantities": [{"quantity": "the threshold at 0 K of dissociative attachment, with the electron on what is lost, in eV", "methods_and_checks": ["A threshold is the least energy that an electron has to bring for the parts at rest, with no barrier or resonance calculated, and a negative one means that the step gives out energy. Single points in PySCF, in a triple-zeta basis with diffuse functions (quadruple zeta for CCSD(T)), on ωB97X-D3(BJ) structures, with a shared spin–orbit shift and, unless the value is vertical, zero-point energy. A member may never have been made. Each ion has the lowest form that any start reached. Other isomers weren't searched for, and may lie lower. Thresholds of attachment aren't checked against measurements."], "members": [{"member": "e⁻ + W(O)H2 → WH2 + O⁻ (X = H)", "ωB97M-V": 6.07, "PBE0-D3(BJ)": 6.0, "r²SCAN-D4": 6.17, "B2GP-PLYP-D3(BJ)": 6.45, "CCSD(T)": 6.28}, {"member": "e⁻ + W(O)Me2 → WMe2 + O⁻ (X = Me)", "note": "The singlet of W(O)Me2 lies too close to its triplet to be sure of its spin.", "ωB97M-V": 6.15, "PBE0-D3(BJ)": 6.09, "r²SCAN-D4": 6.24, "B2GP-PLYP-D3(BJ)": 6.49, "CCSD(T)": 6.32}, {"member": "e⁻ + WOF2 → WF2 + O⁻ (X = F)", "note": "The methods disagree on the spin of WF2: the singlet is lower in r²SCAN-D4, by up to 0.13 eV. The relaxed WF2 is taken as the triplet in every method. The methods disagree on the spin of WF2: the quintet is lower in r²SCAN-D4, by up to 0.09 eV. The relaxed WF2 is taken as the triplet in every method. Its own record has more doubts.", "ωB97M-V": 5.75, "PBE0-D3(BJ)": 6.03, "r²SCAN-D4": 6.43, "B2GP-PLYP-D3(BJ)": 6.24, "CCSD(T)": 6.13}, {"member": "e⁻ + WOCl2 → WCl2 + O⁻ (X = Cl)", "note": "The singlet of WOCl2 lies too close to its triplet to be sure of its spin. The triplet of WCl2 lies too close to its quintet to be sure of its spin.", "ωB97M-V": 6.11, "PBE0-D3(BJ)": 6.12, "r²SCAN-D4": 6.34, "B2GP-PLYP-D3(BJ)": 6.52, "CCSD(T)": 6.32}, {"member": "e⁻ + WOBr2 → WBr2 + O⁻ (X = Br)", "note": "The singlet of WOBr2 lies too close to its triplet to be sure of its spin.", "ωB97M-V": 6.1, "PBE0-D3(BJ)": 6.12, "r²SCAN-D4": 6.34, "B2GP-PLYP-D3(BJ)": 6.54, "CCSD(T)": 6.32}, {"member": "e⁻ + WOI2 → WI2 + O⁻ (X = I)", "ωB97M-V": 6.07, "PBE0-D3(BJ)": 6.09, "r²SCAN-D4": 6.3, "B2GP-PLYP-D3(BJ)": 6.53, "CCSD(T)": 6.29}, {"member": "e⁻ + WO(NH2)2 → W(NH2)2 + O⁻ (X = NH2, amido)", "note": "The methods disagree on the spin of W(NH2)2: the triplet is lower in ωB97M-V, by up to 0.04 eV. The relaxed W(NH2)2 is taken as the quintet in every method.", "ωB97M-V": 6.53, "PBE0-D3(BJ)": 6.36, "r²SCAN-D4": 6.61, "B2GP-PLYP-D3(BJ)": 6.93, "CCSD(T)": 6.7}, {"member": "e⁻ + WO(NMe2)2 → W(NMe2)2 + O⁻ (X = NMe2, dimethylamido)", "note": "The methods disagree on the spin of W(NMe2)2: the quintet is lower in r²SCAN-D4, by up to 0.09 eV. The relaxed W(NMe2)2 is taken as the triplet in every method. The methods disagree on the spin of W(NMe2)2: the singlet is lower in r²SCAN-D4, by up to 0.10 eV. The relaxed W(NMe2)2 is taken as the triplet in every method.", "ωB97M-V": 6.33, "PBE0-D3(BJ)": 6.46, "r²SCAN-D4": 6.79, "B2GP-PLYP-D3(BJ)": 6.79}, {"member": "e⁻ + WO(OH)2 → W(OH)2 + O⁻ (X = OH, hydroxo)", "note": "The methods disagree on the spin of W(OH)2: the singlet is lower in r²SCAN-D4, by up to 0.12 eV. The relaxed W(OH)2 is taken as the triplet in every method.", "ωB97M-V": 5.89, "PBE0-D3(BJ)": 6.14, "r²SCAN-D4": 6.52, "B2GP-PLYP-D3(BJ)": 6.33, "CCSD(T)": 6.23}, {"member": "e⁻ + WO(OMe)2 → W(OMe)2 + O⁻ (X = OMe, methoxo)", "note": "The methods disagree on the spin of W(OMe)2: the singlet is lower in r²SCAN-D4, by up to 0.12 eV. The relaxed W(OMe)2 is taken as the triplet in every method.", "ωB97M-V": 5.75, "PBE0-D3(BJ)": 5.96, "r²SCAN-D4": 6.33, "B2GP-PLYP-D3(BJ)": 6.19, "CCSD(T)": 6.07}], "agreement": {"margin": 0.05, "all methods": {"on_each_member's_sign": {"agree": 10, "disagree": 0}, "on_each_pair's_order": {"agree": 18, "disagree": 14, "too_close_to_tell": 13}}, "PBE0-D3(BJ) against ωB97M-V": {"on_each_member's_sign": {"agree": 10, "disagree": 0}, "on_each_pair's_order": {"agree": 27, "disagree": 2, "too_close_to_tell": 16}, "mean_difference": 0.062, "mean_absolute_difference_as_percent_of_the_mean_size": 2.0, "mean_absolute_difference_in_changes_between_members_as_percent_of_their_mean_size": 63.8}, "r²SCAN-D4 against ωB97M-V": {"on_each_member's_sign": {"agree": 10, "disagree": 0}, "on_each_pair's_order": {"agree": 19, "disagree": 14, "too_close_to_tell": 12}, "mean_difference": 0.332, "mean_absolute_difference_as_percent_of_the_mean_size": 5.5, "mean_absolute_difference_in_changes_between_members_as_percent_of_their_mean_size": 98.0}, "B2GP-PLYP-D3(BJ) against ωB97M-V": {"on_each_member's_sign": {"agree": 10, "disagree": 0}, "on_each_pair's_order": {"agree": 34, "disagree": 0, "too_close_to_tell": 11}, "mean_difference": 0.426, "mean_absolute_difference_as_percent_of_the_mean_size": 7.0, "mean_absolute_difference_in_changes_between_members_as_percent_of_their_mean_size": 18.4}, "CCSD(T) against ωB97M-V": {"on_each_member's_sign": {"agree": 9, "disagree": 0}, "on_each_pair's_order": {"agree": 24, "disagree": 0, "too_close_to_tell": 12}, "mean_difference": 0.249, "mean_absolute_difference_as_percent_of_the_mean_size": 4.1, "mean_absolute_difference_in_changes_between_members_as_percent_of_their_mean_size": 33.0}}}, {"quantity": "the threshold at 0 K of dissociative ionisation, in eV", "methods_and_checks": ["A threshold is the least energy that an electron has to bring for the parts at rest, with no barrier or resonance calculated, and a negative one means that the step gives out energy. Single points in PySCF, in a triple-zeta basis with diffuse functions (quadruple zeta for CCSD(T)), on ωB97X-D3(BJ) structures, with a shared spin–orbit shift and, unless the value is vertical, zero-point energy. A member may never have been made. Each ion has the lowest form that any start reached. Other isomers weren't searched for, and may lie lower. The check that follows covers only the members that are marked as within it. On 16 measured thresholds of dissociative ionisation (of halomethanes, three hydrides and three carbonyls), ωB97M-V is off by a mean of 0.25 eV (2.1%), which passes the limit of 3% that was set beforehand, as do its trends."], "members": [{"member": "e⁻ + W(O)H2 → WH2⁺ (rearranged) + O + 2 e⁻ (X = H)", "note": "WH2⁺ has 1 new H–H contact at a bonding distance (0.80 Å). So this value isn't comparable with an intact ion's. CCSD(T) is unsure, since its triples move it by 0.72 eV for this value.", "ωB97M-V": 15.85, "PBE0-D3(BJ)": 15.7, "r²SCAN-D4": 16.08, "B2GP-PLYP-D3(BJ)": 16.09, "CCSD(T)": 15.86}, {"member": "e⁻ + WOF2 → WF2⁺ + O + 2 e⁻ (X = F)", "note": "CCSD(T) is unsure, since its triples move it by 0.63 eV for this value.", "ωB97M-V": 15.98, "PBE0-D3(BJ)": 15.76, "r²SCAN-D4": 16.04, "B2GP-PLYP-D3(BJ)": 16.19, "CCSD(T)": 16.06}, {"member": "e⁻ + WOCl2 → WCl2⁺ + O + 2 e⁻ (X = Cl)", "note": "The singlet of WOCl2 lies too close to its triplet to be sure of its spin.", "ωB97M-V": 15.62, "PBE0-D3(BJ)": 15.51, "r²SCAN-D4": 15.75, "B2GP-PLYP-D3(BJ)": 15.81, "CCSD(T)": 15.7}, {"member": "e⁻ + WOBr2 → WBr2⁺ + O + 2 e⁻ (X = Br)", "note": "The singlet of WOBr2 lies too close to its triplet to be sure of its spin.", "ωB97M-V": 15.51, "PBE0-D3(BJ)": 15.34, "r²SCAN-D4": 15.58, "B2GP-PLYP-D3(BJ)": 15.66, "CCSD(T)": 15.55}, {"member": "e⁻ + WOI2 → WI2⁺ + O + 2 e⁻ (X = I)", "ωB97M-V": 15.38, "PBE0-D3(BJ)": 15.14, "r²SCAN-D4": 15.37, "B2GP-PLYP-D3(BJ)": 15.44, "CCSD(T)": 15.3}, {"member": "e⁻ + WO(NH2)2 → W(NH2)2⁺ + O + 2 e⁻ (X = NH2, amido)", "note": "CCSD(T) is unsure, since its triples move it by 0.66 eV for this value.", "ωB97M-V": 14.47, "PBE0-D3(BJ)": 14.2, "r²SCAN-D4": 14.48, "B2GP-PLYP-D3(BJ)": 14.71, "CCSD(T)": 14.64}, {"member": "e⁻ + WO(OH)2 → W(OH)2⁺ + O + 2 e⁻ (X = OH, hydroxo)", "note": "CCSD(T) is unsure, since its triples move it by 0.63 eV for this value.", "ωB97M-V": 14.58, "PBE0-D3(BJ)": 14.32, "r²SCAN-D4": 14.61, "B2GP-PLYP-D3(BJ)": 14.72, "CCSD(T)": 14.61}, {"member": "e⁻ + WO(OMe)2 → W(OMe)2⁺ + O + 2 e⁻ (X = OMe, methoxo)", "note": "CCSD(T) is unsure, since its triples move it by 0.60 eV for this value.", "ωB97M-V": 13.98, "PBE0-D3(BJ)": 13.67, "r²SCAN-D4": 13.93, "B2GP-PLYP-D3(BJ)": 14.08, "CCSD(T)": 13.99}], "agreement": {"margin": 0.05, "all methods": {"on_each_member's_sign": {"agree": 8, "disagree": 0}, "on_each_pair's_order": {"agree": 26, "disagree": 0, "too_close_to_tell": 2}}, "PBE0-D3(BJ) against ωB97M-V": {"on_each_member's_sign": {"agree": 8, "disagree": 0}, "on_each_pair's_order": {"agree": 28, "disagree": 0}, "mean_difference": -0.216, "mean_absolute_difference_as_percent_of_the_mean_size": 1.4, "mean_absolute_difference_in_changes_between_members_as_percent_of_their_mean_size": 9.5}, "r²SCAN-D4 against ωB97M-V": {"on_each_member's_sign": {"agree": 8, "disagree": 0}, "on_each_pair's_order": {"agree": 27, "disagree": 0, "too_close_to_tell": 1}, "mean_difference": 0.0587, "mean_absolute_difference_as_percent_of_the_mean_size": 0.5, "mean_absolute_difference_in_changes_between_members_as_percent_of_their_mean_size": 11.9}, "B2GP-PLYP-D3(BJ) against ωB97M-V": {"on_each_member's_sign": {"agree": 8, "disagree": 0}, "on_each_pair's_order": {"agree": 27, "disagree": 0, "too_close_to_tell": 1}, "mean_difference": 0.166, "mean_absolute_difference_as_percent_of_the_mean_size": 1.1, "mean_absolute_difference_in_changes_between_members_as_percent_of_their_mean_size": 9.2}, "CCSD(T) against ωB97M-V": {"on_each_member's_sign": {"agree": 8, "disagree": 0}, "on_each_pair's_order": {"agree": 27, "disagree": 0, "too_close_to_tell": 1}, "mean_difference": 0.0425, "mean_absolute_difference_as_percent_of_the_mean_size": 0.4, "mean_absolute_difference_in_changes_between_members_as_percent_of_their_mean_size": 9.6}}}, {"quantity": "the threshold at 0 K of dissociative attachment, with the electron on what remains, in eV", "methods_and_checks": ["A threshold is the least energy that an electron has to bring for the parts at rest, with no barrier or resonance calculated, and a negative one means that the step gives out energy. Single points in PySCF, in a triple-zeta basis with diffuse functions (quadruple zeta for CCSD(T)), on ωB97X-D3(BJ) structures, with a shared spin–orbit shift and, unless the value is vertical, zero-point energy. A member may never have been made. Each ion has the lowest form that any start reached. Other isomers weren't searched for, and may lie lower. Thresholds of attachment aren't checked against measurements."], "members": [{"member": "e⁻ + W(O)H2 → WH2⁻ + O (X = H)", "ωB97M-V": 6.8, "PBE0-D3(BJ)": 6.62, "r²SCAN-D4": 6.94, "B2GP-PLYP-D3(BJ)": 7.19, "CCSD(T)": 6.87}, {"member": "e⁻ + WOF2 → WF2⁻ + O (X = F)", "note": "The methods disagree on the spin of WF2⁻: the doublet is lower in r²SCAN-D4, by up to 0.04 eV. The relaxed WF2⁻ is taken as the quartet in every method.", "ωB97M-V": 6.27, "PBE0-D3(BJ)": 6.33, "r²SCAN-D4": 6.84, "B2GP-PLYP-D3(BJ)": 6.66, "CCSD(T)": 6.45}, {"member": "e⁻ + WOCl2 → WCl2⁻ + O (X = Cl)", "note": "The methods disagree on the spin of WCl2⁻: the sextet is lower in PBE0-D3(BJ) and r²SCAN-D4, by up to 0.41 eV. The relaxed WCl2⁻ is taken as the quartet in every method. The singlet of WOCl2 lies too close to its triplet to be sure of its spin.", "ωB97M-V": 5.43, "PBE0-D3(BJ)": 5.71, "r²SCAN-D4": 6.19, "B2GP-PLYP-D3(BJ)": 5.87, "CCSD(T)": 5.65}, {"member": "e⁻ + WOBr2 → WBr2⁻ + O (X = Br)", "note": "CCSD(T) is unsure, since its triples move it by 0.68 eV for this value. The singlet of WOBr2 lies too close to its triplet to be sure of its spin. Its own record has more doubts.", "ωB97M-V": 5.57, "PBE0-D3(BJ)": 5.43, "r²SCAN-D4": 5.82, "B2GP-PLYP-D3(BJ)": 5.95, "CCSD(T)": 5.62}, {"member": "e⁻ + WOI2 → WI2⁻ + O (X = I)", "note": "CCSD(T) is unsure, since its triples move it by 0.71 eV for this value.", "ωB97M-V": 5.19, "PBE0-D3(BJ)": 5.1, "r²SCAN-D4": 5.49, "B2GP-PLYP-D3(BJ)": 5.67, "CCSD(T)": 5.31}, {"member": "e⁻ + WO(NH2)2 → W(NH2)2⁻ + O (X = NH2, amido)", "ωB97M-V": 7.17, "PBE0-D3(BJ)": 7.19, "r²SCAN-D4": 7.64, "B2GP-PLYP-D3(BJ)": 7.57, "CCSD(T)": 7.25}, {"member": "e⁻ + WO(OH)2 → W(OH)2⁻ + O (X = OH, hydroxo)", "ωB97M-V": 6.99, "PBE0-D3(BJ)": 7.02, "r²SCAN-D4": 7.48, "B2GP-PLYP-D3(BJ)": 7.36, "CCSD(T)": 7.1}, {"member": "e⁻ + WO(OMe)2 → W(OMe)2⁻ + O (X = OMe, methoxo)", "ωB97M-V": 7.23, "PBE0-D3(BJ)": 7.26, "r²SCAN-D4": 7.7, "B2GP-PLYP-D3(BJ)": 7.67, "CCSD(T)": 7.39}], "agreement": {"margin": 0.05, "all methods": {"on_each_member's_sign": {"agree": 8, "disagree": 0}, "on_each_pair's_order": {"agree": 27, "disagree": 1}}, "PBE0-D3(BJ) against ωB97M-V": {"on_each_member's_sign": {"agree": 8, "disagree": 0}, "on_each_pair's_order": {"agree": 27, "disagree": 1}, "mean_difference": 0.00125, "mean_absolute_difference_as_percent_of_the_mean_size": 1.6, "mean_absolute_difference_in_changes_between_members_as_percent_of_their_mean_size": 16.5}, "r²SCAN-D4 against ωB97M-V": {"on_each_member's_sign": {"agree": 8, "disagree": 0}, "on_each_pair's_order": {"agree": 27, "disagree": 1}, "mean_difference": 0.431, "mean_absolute_difference_as_percent_of_the_mean_size": 6.8, "mean_absolute_difference_in_changes_between_members_as_percent_of_their_mean_size": 23.4}, "B2GP-PLYP-D3(BJ) against ωB97M-V": {"on_each_member's_sign": {"agree": 8, "disagree": 0}, "on_each_pair's_order": {"agree": 28, "disagree": 0}, "mean_difference": 0.411, "mean_absolute_difference_as_percent_of_the_mean_size": 6.5, "mean_absolute_difference_in_changes_between_members_as_percent_of_their_mean_size": 4.4}, "CCSD(T) against ωB97M-V": {"on_each_member's_sign": {"agree": 8, "disagree": 0}, "on_each_pair's_order": {"agree": 27, "disagree": 0, "too_close_to_tell": 1}, "mean_difference": 0.124, "mean_absolute_difference_as_percent_of_the_mean_size": 2.0, "mean_absolute_difference_in_changes_between_members_as_percent_of_their_mean_size": 7.2}}}]}